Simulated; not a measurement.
{"formula": "FeVF6", "space_group": "R-3", "property": "relaxed structure and formation energy", "method": {"name": "r²SCAN+U (U = 2.5 eV on Fe and 1 eV on V)", "program": "dft", "known_error": "On oxides and halides with a U in our tests, it missed measured formation enthalpies by 0.03 eV per atom and volumes by 1% on average. Its competing phases and elements may have used any of our builds. Put on one zero, their energies agreed within 0.13 meV per atom in nine of ten, but about one magnetic run in fifty ended in another state."}, "notes": ["A learned potential took the relaxation's first steps, and DFT finished it. No distortion of lower symmetry was looked for, except any that an order of spins or orbitals brings, so the crystal may be unstable against one.", "The hull is built from a list of measured and predicted phases of these elements, in the same method. Most of those were relaxed by a learned potential and then loosely by DFT, which in a few left the potential's cell as it was.", "The energies of the metals with a U, and of O₂, F₂ and Cl₂, each have a shift that is fitted to measured formation enthalpies.", "In our tests on fluorides of Cr and Co, the method favoured the metal's higher valence by about 0.2 eV per metal atom, which bears on the energy above the hull.", "The formation energy is relative to Fe's fitted energy, V's fitted energy and F₂'s fitted energy.", "In our tests on five chlorides and bromides, the gap in r²SCAN with a U was up to 1.5 eV too narrow. We have tested no fluoride, whose gap may be several eV too narrow.", "r²SCAN+U can choose the wrong magnetic order, or give one to a crystal that really has none.", "With a U, an order of the d orbitals can distort a crystal far more than it really does."], "caution": "Some of these results are doubtful; see the notes after them.", "structure": {"cell": {"a": 5.074, "c": 13.466}, "sites": [["Fe", "3a", 0, 0, 0], ["V", "3b", 0, 0, 0.5], ["F", "18f", 0.0014, 0.3843, 0.25]], "relaxed_in": "r²SCAN+U (U = 2.5 eV on Fe and 1 eV on V)", "before_relaxation": {"source": "a calculated one from the Open Quantum Materials Database", "space_group": "Fm-3m", "cell": {"a": 7.597}, "sites": [["Fe", "4a", 0, 0, 0], ["V", "4b", 0.5, 0.5, 0.5], ["F", "24e", 0.2553, 0, 0]]}}, "values": {"formation_energy_eV_per_atom": -2.914, "energy_above_hull_meV_per_atom": 1, "band_gap_eV": 1.19, "gap_is_direct": false, "least_direct_gap_eV": 1.39, "density_g_per_cm3": 3.66, "volume_Å3_per_atom": 12.51, "magnetic_order": "ferrimagnetic", "kind_of_order_is_decided_in_this_method": true, "net_moment_μB_per_formula_unit": 3.0, "dimensions_of_bonding": 3, "is_polar": false, "nearest_neighbours_Å": {"V–F": 1.93, "Fe–F": 1.94}, "neighbours": {"Fe": "6 F at 1.94 Å [FeF₆ octahedron]", "V": "6 F at 1.93 Å [VF₆ octahedron]", "F": "1 V at 1.93 Å and 1 Fe at 1.94 Å (V–F–Fe 144°)"}, "shortest_distances_of_other_pairs_Å": {"Fe–V": 3.69}, "lowest_mixture_of_other_formulas": [{"formula": "FeF3", "space_group": "R-3c", "share_of_atoms": 0.5, "formation_energy_eV_per_atom": -2.638, "structure_is_from": "the Materials Project"}, {"formula": "VF3", "space_group": "R-3c", "share_of_atoms": 0.5, "formation_energy_eV_per_atom": -3.192}], "energy_above_that_mixture_meV_per_atom": 1}, "notes_on_the_results": {"notes": ["The crystal's relaxation began in space group Fm-3m with 8 atoms in the primitive cell, and didn't keep that symmetry.", "Through its 6 F, Fe shares corners with 6 V. Through its 6 F, V shares corners with 6 Fe.", "No other structure of this formula was found to lie lower.", "The relaxed crystal is itself among the listed phases, one from our own calculations.", "Occupations of the d shells' natural orbitals, out of 1 for each spin, with U = 2.5 eV on Fe and 1 eV on V: Fe, majority 0.99 × 5 and minority 0.20 × 2, 0.09, 0.08 × 2; V, majority 0.97 × 2, 0.19 × 2, 0.11 and minority 0.18 × 2, 0.09, 0.07 × 2.", "The electrons with a U may settle in several states, and this is the lowest that a search found in this cell. The orbitals with a U have less symmetry than the starting structure, and the atoms were free to follow.", "The band gap is indirect, from the zone-boundary point k = (0.5, 0, 0.5) to Γ. Both edges of the gap belong to the minority spin. The least direct gap within one spin lies at the zone-boundary point k = (0, 0.5, 1). Here k is in the reciprocal axes of the conventional cell."]}, "run_times": {"relaxation_and_ground_state": ["The learned potential PET-OMat, first guess at the structure, which DFT may not use (8 atoms): 13 s on 4 vCPUs (AMD EPYC).", "r²SCAN+U single point, 2 runs (8 atoms, spin-polarised): 8 s (5×5×5 k-mesh) and 71 s (108 k-points) on 4 vCPUs (AMD EPYC).", "r²SCAN+U search for the lowest filling of the orbitals, 3 runs (spin-polarised, light settings): from 33 s (8 atoms, 3×3×3 k-mesh) to 43 s (32 atoms, 9 k-points) on 4 vCPUs (AMD EPYC), summing to 1.9 min.", "r²SCAN+U single point, 30 runs: from 6 s (8 atoms, 108 k-points, light settings) to 25 s (32 atoms, 3×3×3 k-mesh, spin-polarised, light settings) on 4 vCPUs (AMD EPYC), summing to 6.3 min.", "r²SCAN+U single point, 28 runs (spin-polarised): from 7 s (16 atoms, 160 k-points, light settings) to 2.1 min (32 atoms, 96 k-points) on 16 vCPUs, summing to 14 min.", "r²SCAN+U relaxation, 3 runs (8 atoms, spin-polarised): from 15 s (108 k-points, 4 steps) to 18 s (108 k-points, 6 steps) on 4 vCPUs (AMD EPYC), summing to 51 s.", "r²SCAN+U relaxation, 18 runs (spin-polarised): from 7 s (8 atoms, 8×8×8 k-mesh, 2 steps) to 5.9 min (32 atoms, 96 k-points, 14 steps) on 16 vCPUs, summing to 25 min.", "r²SCAN+U single point with band energies, 2 runs (8 atoms, 448 k-points, spin-polarised): 16 s (bands at 260 k-points) and 17 s (bands at 57 k-points) on 16 vCPUs (AMD EPYC).", "Together these used 11 vCPU-hours."]}}